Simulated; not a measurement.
{"formula": "CaZnSi2O6", "space_group": "C2/c", "property": "point defect", "of": {"defect": "Si vacancy"}, "method": {"name": "HSE06 supercell at one k-point, with the atoms held where r²SCAN left them after a search in PBEsol, and corrected for its size", "program": "VASP 6.6.1, with our DFT code for the band gap and the permittivities, and pydefect 0.10.1 for the correction", "known_error": "This sort of defect wasn't checked systematically, but donors' levels deeper than 0.1 eV were 0.3 eV from measured ones on average, and anion vacancies' 0.5 eV."}, "notes": ["Charges from +2 to −4 were calculated, in a supercell of 80 atoms whose images lie 9.8 Å apart. There, at one mean-value k-point, away from Γ, VASP relaxed 66 defect structures with PBEsol, and then, with r²SCAN, the best at each charge that the defect held. A relaxation stops, often at its first step in the second functional, once it is predicted to gain under 4 meV more in the first or 8 meV in the second, and that gain is counted. One that runs out of steps may have up to 50 meV left. The size correction (after Kumagai and Oba) uses a static permittivity of 8.1 to 10.8 by axis.", "At a charge of −2 or above, the vacancy's holes can bond the anions around it in many ways. So further starting structures brought those anions together, or moved one towards the empty site. The most promising new structures, if any, were also relaxed in r²SCAN, and count where it finds them clearly lower. A still lower one isn't ruled out.", "Each charge's spin was chosen at a k-point that splits degenerate levels, and in PBEsol unless another came close there, so a higher one may be the true one. Only the nearest neighbours are listed, so longer bonds may be left out.", "The remaining notes are on the crystal's structure and ground state.", "The gap in r²SCAN is typically 20 to 30% too narrow, by our tests."], "caution": "Some of these results are doubtful; see the notes after them.", "values": {"host_band_gap_eV": 6.17, "stable_charges": null, "transition_levels": [{"charges": "+2/+1", "above_valence_band_eV": 0.49, "below_conduction_band_eV": 5.68}, {"charges": "+1/0", "above_valence_band_eV": 1.48, "below_conduction_band_eV": 4.69}, {"charges": "0/-1", "above_valence_band_eV": 2.39, "below_conduction_band_eV": 3.78}, {"charges": "-1/-3", "above_valence_band_eV": null, "below_conduction_band_eV": null}, {"charges": "-3/-4", "above_valence_band_eV": null, "below_conduction_band_eV": null}]}, "structure": {"cell": {"a": 9.815, "b": 8.95, "c": 5.256, "beta": 105.93}, "sites": [["Ca", "4e", 0, 0.2009, 0.25], ["Zn", "4e", 0, 0.5943, 0.25], ["Si", "8f", 0.2136, 0.0927, 0.7699], ["O", "8f", 0.1164, 0.4111, 0.1439], ["O", "8f", 0.1396, 0.2492, 0.6775], ["O", "8f", 0.1499, 0.0186, 0.005]], "relaxed_in": "r²SCAN", "starting_structure": "a measured one from the Crystallography Open Database"}, "ground_state": {"method": "r²SCAN", "program": "our DFT code", "energy_above_hull_meV_per_atom": 10, "magnetic_order": "none"}, "notes_on_the_results": {"notes": ["VASP then ran HSE06 on seven of the defect's structures and on the perfect cell, with the atoms held. Those are the states that were stable in r²SCAN or might become so, and the hybrid hasn't tested any other charge. The valence-band top is the perfect cell's highest level, moved by r²SCAN's step from its k-point to the true top, and the gap of 6.2 eV is HSE06's by our DFT code.", "The study in r²SCAN has these doubts. The closed shell at a charge of −2 came out unstable beside a stable open one, from whose structure it wasn't started. So a lower form or spin of it may have been missed, and its energy and levels aren't settled. That charge may be the lowest in mid-gap, so the energy there isn't settled. The hybrid ran only on its structures, so a level beside a charge of −2 isn't settled here either.", "A hybrid can put a charge's structures and spins in another order than r²SCAN does, and tends to favour bonds between anions. So any other one that r²SCAN had relaxed was to be repeated too, if by r²SCAN's differences of energy it would come within 0.2 eV of being stable in HSE06, or within 0.8 eV where it has more such bonds than r²SCAN's choice. That added two runs, at a charge of +2 and 0. For the charge of +2, a state with one more such bond lies 0.30 eV below the first one that HSE06 ran, and takes its place. r²SCAN had put it 0.41 eV above its own choice.", "As the Fermi level rises through the gap, the defect's charge seems to go from +2 to +1, then 0, then −1, then −3, then −4. (+2/+1) lies 0.49 eV above the valence-band top and 5.68 eV below the conduction-band bottom. (+1/0) lies 1.48 eV above the valence-band top and 4.69 eV below the conduction-band bottom. (0/−1) lies 2.39 eV above the valence-band top and 3.78 eV below the conduction-band bottom. (−1/−3) isn't settled, and came out 3.09 eV above the valence-band top and 3.08 eV below the conduction-band bottom. It takes more than one electron at once (negative U), and there the charge −2 lies 0.14 eV higher.", "At a charge of −4, its 4 nearest O (at first 1.59 to 1.69 Å away) move by 0.2 to 0.6 Å outwards. At a charge of −3, with one unpaired electron and 87% of the atoms' spin on one O, one Si atom nearby moves 1.1 Å, to lie between two empty sites, and then has 4 O at 1.61 to 1.70 Å. At a charge of −1, with one unpaired electron and 94% of the atoms' spin on two O, one O atom nearby moves 1.4 Å, and then has 1 O at 1.36 Å. At a charge of 0, with two unpaired electrons and 91% of the atoms' spin on two O, one O atom nearby moves 1.3 Å towards the site, and then has 1 O at 1.24 Å. At a charge of +1, with one unpaired electron and 79% of the atoms' spin on two O, one O atom nearby moves 1.7 Å, into the empty site, and then has 2 O at 1.35 to 1.38 Å. At a charge of +2, one O atom nearby moves 1.4 Å, into the empty site, and then has 2 O at 1.35 to 1.53 Å, while one other O atom moves 1.4 Å towards the site, and 4 atoms have between them formed 3 O–O bonds of 1.35 to 1.53 Å.", "At a charge of +1, HSE06 leaves a force of 1.7 eV/Å, net of any in the perfect cell, on an atom, so that state might gain up to some tenths of an eV by relaxing.", "HSE06 often makes so wide a gap too narrow, by a few tenths of an eV or, in the widest, by over 2 eV, so levels may lie further from one edge or both than is given, and one just inside the true gap may be missed.", "Separate calculations, on this crystal or similar ones, suggest that, at a charge of −4, the vacancy may have a lower structure than this search found, in which an atom of another element has left its own site for the empty one. So the values that this is estimated to change most aren't given, and others may be off by some tenths of an eV. The other values and notes are for the structures that were found, which may persist behind a barrier that wasn't calculated."]}, "run_times": {"this_property": ["Our DFT code, r²SCAN single point (20 atoms, 45 k-points): 12 s on 4 vCPUs (AMD EPYC).", "Our DFT code, HSE06 single point with band energies (20 atoms, 30 k-points, bands at 2 k-points): 49 s on 16 vCPUs (AMD EPYC).", "Our DFT code, r²SCAN single point with band energies (20 atoms, 90 k-points, bands at 4 k-points): 29 s on 4 vCPUs (AMD EPYC).", "Our DFT code, r²SCAN DFPT Γ-point phonons, permittivity and Born charges with their ground state (20 atoms, 45 k-points, further k-points of its own for the field's response): 28 s on 16 vCPUs (AMD EPYC).", "pydefect, finite-size charge corrections, 63 runs: 2 to 4 s each on 4 vCPUs, summing to 3.0 min.", "Its runs, timed or not, include those on the perfect crystal, and the semilocal search for the defect's structures."]}}